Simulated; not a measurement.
{"formula": "HfTiPd", "space_group": "I4mm", "property": "relaxed structure and formation energy", "method": {"name": "r²SCAN", "program": "dft", "known_error": "On alloys and other crystals with few anions or none in our tests, it missed measured formation enthalpies by 0.05 eV per atom and volumes by 1.5% on average. Its competing phases and elements may have used any of our builds. Put on one zero, their energies agreed within 0.13 meV per atom in nine of ten, but about one magnetic run in fifty ended in another state."}, "notes": ["A learned potential took the relaxation's first steps, and DFT finished it. No distortion of lower symmetry was looked for, except any that an order of spins or orbitals brings, so the crystal may be unstable against one.", "The values with spin–orbit coupling rest on a further run, with no atom moved. All the others leave it out.", "The hull is built from a list of measured and predicted phases of these elements, in the same method. Most of those were relaxed by a learned potential and then loosely by DFT, which in a few left the potential's cell as it was.", "In our tests the cohesive energies of 22 transition metals missed by 0.4 eV per atom on average, and a compound carries its elements' errors in proportion.", "The states at the Fermi level are averaged over about 0.1 eV.", "The formation energy is relative to hcp Hf, ω-Ti (lower in r²SCAN than its usual form) and fcc Pd (ferromagnetic in r²SCAN, unlike the real metal; the moments lower that metal by about 10 meV per Pd atom)."], "structure": {"cell": {"a": 3.194, "c": 10.355}, "sites": [["Hf", "2a", 0, 0, 0], ["Ti", "2a", 0, 0, 0.3212], ["Pd", "2a", 0, 0, 0.6702]], "relaxed_in": "r²SCAN", "before_relaxation": {"source": "a calculated one from the Open Quantum Materials Database", "space_group": "I4mm", "cell": {"a": 3.21, "c": 10.284}, "sites": [["Hf", "2a", 0, 0, 0], ["Ti", "2a", 0, 0, 0.3223], ["Pd", "2a", 0, 0, 0.6712]]}}, "values": {"formation_energy_eV_per_atom": -0.466, "energy_above_hull_meV_per_atom": 18, "cohesive_energy_eV_per_atom": 5.51, "band_gap_eV": 0.0, "states_at_fermi_level_per_eV_per_atom": 0.58, "unenhanced_sommerfeld_coefficient_mJ_per_K2_per_mol_of_atoms": 1.37, "density_g_per_cm3": 10.46, "volume_Å3_per_atom": 17.61, "magnetic_order": "none", "formation_energy_with_spin_orbit_eV_per_atom": -0.467, "band_gap_with_spin_orbit_eV": 0.0, "states_at_fermi_level_with_spin_orbit_per_eV_per_atom": 0.59, "dimensions_of_bonding": 3, "is_polar": true, "nearest_neighbours_Å": {"Ti–Pd": 2.75, "Hf–Pd": 2.87}, "neighbours": {"Hf": "5 Pd (4 at 2.87 and 1 at 3.41 Å), 5 Ti (4 at 2.92 and 1 at 3.33 Å) and 4 Hf at 3.19 Å", "Ti": "4 Pd at 2.75 Å, 5 Hf (4 at 2.92 and 1 at 3.33 Å) and 4 Ti at 3.19 Å", "Pd": "4 Ti at 2.75 Å, 5 Hf (4 at 2.87 and 1 at 3.41 Å) and 4 Pd at 3.19 Å"}, "lowest_mixture_of_other_formulas": [{"formula": "Hf2Pd", "space_group": "I4/mmm", "share_of_atoms": 0.5, "formation_energy_eV_per_atom": -0.514, "structure_is_from": "the Materials Project"}, {"formula": "Ti2Pd", "space_group": "I4/mmm", "share_of_atoms": 0.5, "formation_energy_eV_per_atom": -0.453, "structure_is_from": "the Materials Project"}], "energy_above_that_mixture_meV_per_atom": 18}, "notes_on_the_results": {"notes": ["Another structure of this formula, one from Alexandria in space group P4/nmm, lies 5 meV per atom below the crystal. That structure has a formation energy of −0.471 eV per atom and 17.6 Å³ per atom, and is listed with 6 atoms in its primitive cell. On its own mesh of k-points, that structure's gap is zero in r²SCAN.", "No lower state came from starting with parallel or opposed spins."]}, "run_times": {"relaxation_and_ground_state": ["The learned potential PET-MAD, first guess at the structure, which DFT may not use (3 atoms): 16 s on 4 vCPUs (AMD EPYC).", "r²SCAN single point, 8 runs: from 6 s (3 atoms, 147 k-points, spin-polarised) to 22 s (6 atoms, 288 k-points, spin-polarised, light settings) on 4 vCPUs (AMD EPYC), summing to 95 s.", "r²SCAN relaxation (3 atoms, 800 k-points, 6 steps): 16 s on 4 vCPUs (AMD EPYC).", "r²SCAN relaxation (3 atoms, 3,969 k-points, 5 steps): 15 s on 16 vCPUs (AMD EPYC).", "r²SCAN single point with band energies (3 atoms, 800 k-points, bands at 349 k-points): 12 s on 4 vCPUs (AMD EPYC).", "r²SCAN single point with density of states (3 atoms, 3,087 k-points): 22 s on 4 vCPUs (AMD EPYC).", "r²SCAN+SOC single point with density of states (3 atoms, 3,087 k-points): 14 s on 16 vCPUs (AMD EPYC).", "Together these used 18 vCPU-minutes."]}}